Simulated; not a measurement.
{"formula": "Cs2In2Cl5", "space_group": "Imma", "property": "orbital make-up of the electronic states", "method": {"name": "r²SCAN+rVV10, with Löwdin's projections of the states", "program": "our DFT code", "known_error": "In our tests on 61 crystals, our DFT code and VASP agreed within 0.05 eV on a centre and 1 point on a share nine times in ten, but another choice of orbitals often changes a share by 10 to 60% of itself, and typically moves a centre by 0.1 eV, or by 0.3 for an early metal's d and 0.7 for a metal's p."}, "notes": ["Our DFT code projects the states on free atoms' orbitals, made orthogonal by Löwdin's method, and our own script averages over energy, so counts and shares are approximate.", "A shell's centre is the mean energy of the middle 80% of its filled states, over all its element's atoms, and its marks are the means around their 10% and 90% points. Its count includes its share of the bonds, so a formally empty shell has one too.", "Energies are from the Fermi level, and states are counted down to −17 eV. A shell may have gaps between its marks, so its centre is a mean and needn't be a level. Weight in a distant band can pull a mark far out, and the centre too.", "Densities of states are of both spins, and are converged to about 5%, except beside narrow peaks and in dips. Those at the Fermi level are averaged over about 0.1 eV, so beside a steep edge they take in its tail.", "The empty d shell of Cs isn't projected on, though those of Ca, Sr and Ba are. So the other atoms' figures take in part of that weight, and can read up to about a fifth higher than they would beside one of those three.", "The rest of the states lies in shells that aren't named, such as most elements' outer s, or in no orbital, as between the atoms. Most metals' empty p shells aren't projected on, so their neighbours' counts and shares take in part of that weight.", "These states are calculated without spin–orbit coupling, which would split Cs 5p and In 5p."], "values": {"filled_shells": {"Cs 5p": {"electrons_per_atom": 6.0, "centre_eV": -9.69, "lower_mark_eV": -9.8, "upper_mark_eV": -9.6}, "In 5s": {"electrons_per_atom": 1.5, "centre_eV": -4.49, "lower_mark_eV": -8.1, "upper_mark_eV": -0.9}, "In 5p": {"electrons_per_atom": 1.0, "centre_eV": null, "lower_mark_eV": null, "upper_mark_eV": -2.1}, "Cl 3p": {"electrons_per_atom": 5.5, "centre_eV": -4.63, "lower_mark_eV": -6.4, "upper_mark_eV": -3.9}}, "states_at_the_fermi_level_per_eV_per_atom": 0.095, "mean_states_per_eV_per_atom_in_ranges_from_the_fermi_level": {"−1.5 to 0 eV": 0.069, "−0.3 to 0 eV": 0.076, "0 to 0.3 eV": 0.11, "0 to 1.5 eV": 0.15}, "shares_at_the_fermi_level_percent": {"In 5s": 50, "Cl 3p": 28, "In 5p": 13, "the rest": 9}, "states_at_the_fermi_level_per_eV_per_atom_of_its_element": {"In 5s": 0.21, "In 5p": 0.057, "Cl 3p": 0.048}}, "structure": {"cell": {"a": 7.479, "b": 22.562, "c": 7.338}, "sites": [["Cs", "8h", 0, 0.1193, 0.4831], ["In", "4a", 0, 0, 0], ["In", "4e", 0, 0.25, 0.966], ["Cl", "4c", 0.25, 0.25, 0.25], ["Cl", "8g", 0.25, 0.0004, 0.25], ["Cl", "8h", 0, 0.1215, 0.9946]], "relaxed_in": "r²SCAN+rVV10", "starting_structure": "a calculated one from the Alexandria database"}, "ground_state": {"method": "r²SCAN+rVV10", "program": "our DFT code", "energy_above_hull_meV_per_atom": 90, "magnetic_order": "none"}, "notes_on_the_results": {"notes": ["Part of In 5p lies far down, among the s bands, which pull its lower mark down to −16.6 eV, and can pull its centre too, which comes out at −6.52 eV, so neither is given as a value.", "Within 1.5 eV of the Fermi level the density of states, per eV and atom and averaged over about 0.1 eV, is highest (0.30) at +1.15 eV. Within 1.5 eV of the Fermi level it is lowest (0.035) at the lower end of that range.", "The remaining notes are on the crystal's structure and ground state.", "The crystal's relaxation began in space group Ima2 with 18 atoms in the primitive cell, and ended within 0.03 Å of the higher symmetry of space group Imma."]}, "run_times": {"this_property": ["Our DFT code, r²SCAN+rVV10 single point with density of states (18 atoms, 5×5×5 k-mesh, 10×10×10 k-mesh for the density of states): 2.1 min on 16 vCPUs (AMD EPYC)."]}}